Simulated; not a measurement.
{"formula": "MoN", "space_group": "P6_3mc", "property": "the elastic constants, and the bulk, shear and Young's moduli", "method": {"name": "small strains, starting from the crystal as relaxed in MS2", "program": "VASP 6.6.1", "run_in": "MS2", "as_run": ["VASP strained the relaxed crystal, in MS2."], "in_general": "The cell is strained slightly along each independent direction, its atoms are relaxed, and the elastic constants are read from the stresses, in the ground state's own method and magnetic order. The moduli are Hill's means for a dense polycrystal at 0 K. They say how a perfect crystal gives at first, and nothing of when it yields or breaks. Our DFT code, VASP or ABINIT gives the forces and stresses, and our own scripts fit the constants to them. Outside our DFT code they also relax the atoms, and they correct VASP's stress for its cutoff."}, "notes": ["VASP strained the relaxed crystal, in MS2."], "caution": "Some of these results are doubtful; see the notes after them.", "values": {"bulk_modulus_in_GPa": 360, "shear_modulus_in_GPa": 225, "Young's_modulus_in_GPa": 559}, "structure": {"cell": {"a": 5.712, "c": 5.631}, "sites": [["Mo", "2a", 0, 0, 0], ["Mo", "6c", 0.488, 0.512, 0.0044], ["N", "2b", "1/3", "2/3", 0.7324], ["N", "6c", 0.1666, 0.8334, 0.26]], "relaxed_in": "MS2", "starting_structure": "a measured one from the Crystallography Open Database"}, "notes_on_the_results": {"notes": ["Elastic constants in GPa (atoms relaxed under strains of about 2%, x along a and y in the plane of a and b): C₁₁ = 570, C₁₂ = 204, C₁₃ = 238, C₃₃ = 781, C₄₄ = 275.", "A polycrystal, by Hill's mean: bulk modulus 360 GPa, shear modulus 225 GPa, Young's modulus 559 GPa, Poisson's ratio 0.24.", "A strain moves atoms by up to 0.08 Å, so a constant may depend on the strain's size."]}, "run_times": {"this_calculation": ["The learned potential PET-OMat, finite-difference Hessian to precondition DFT's relaxation, 5 runs (16 atoms): 12 to 23 s each on 4 vCPUs, summing to 75 s.", "VASP, MS2 relaxation in a fixed cell for the elastic constants, 3 runs (16 atoms, 10×10×10 k-mesh): from 12 min (4 steps) to 22 min (5 steps) on 16 vCPUs, summing to 51 min.", "VASP, MS2 relaxation in a fixed cell for the elastic constants, 2 runs (16 atoms, 10×10×10 k-mesh): 58 min (11 steps) and 64 min (9 steps) on 32 vCPUs.", "VASP, MS2 single point for the elastic constants (16 atoms, 10×10×10 k-mesh): 5.4 min on 16 vCPUs (AMD EPYC).", "Together these used 80 vCPU-hours."]}}